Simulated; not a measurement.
{"formula": "BaNb2O6", "space_group": "Pbam", "property": "barrier to an ion's migration", "of": {"ion": "Ba", "charge": 2, "mechanism": "vacancy", "path": "the easiest"}, "method": {"name": "HSE06 in a supercell, on paths from nudged elastic bands in the learned potential PET-MAD", "program": "The DFT code, with UPET 0.3.1 and ASE 3.30 for the paths"}, "notes": ["The barrier is the least energy, above the lowest form of one isolated vacancy, at which the hops that were found join into an endless path. The energy to make the vacancy, its binding to other defects, and zero-point motion are left out.", "The supercell has 72 atoms and repeats every 9.9 Å, with the crystal's lattice held. The vacancy is made by removing Ba²⁺, against a uniform background charge, so no polaron goes with it. The lattice is r²SCAN's, and HSE06's own could give another barrier. The potential has no notion of charge, so its own energies may be those of another charge.", "The potential's own values and the size corrections come from structures that the learned potential PET-MAD relaxed and DFT didn't. The potential was trained on r²SCAN, and has no notion of charge.", "Each energy has its own size correction, for the strain between the defect and its periodic copies, which the potential finds in a cell of 288 atoms. By a sum over point charges, the charge's interaction with its copies makes the barrier too high by about 1.0 eV divided by the static permittivity, which wasn't calculated.", "HSE06 samples the supercell's whole zone with one special k-point.", "Fixed settings of the search for hops, unless a run says otherwise: BFGS relaxes the defect's forms to 0.015 eV/Å or for 150 steps, whichever comes first. A band starts with 5 to 9 images between its ends, and has springs of 1 eV/Å² and the improved tangent. FIRE moves it to 0.3 eV/Å or for 25 steps, and then, with its top image climbing and looser limits for the others, to 0.04 eV/Å or for 80 steps. A band that passes a resting place is split there. A top image that hasn't settled is then moved on its own, by BFGS. A hop is given up if its ends relax to other places, if over 0.12 eV/Å is left on its top image, or if an atom jumps over 2.2 Å between images. In a larger cell BFGS relaxes each form and saddle to 0.01 eV/Å or for 110 steps, with a saddle kept from moving along its band. Any band still running 120 minutes into the search is stopped, and so is any relaxation at 180 minutes.", "Fixed settings of DFT's correction of a hop: it takes up to 10 quasi-Newton steps, which start from the potential's force constants and move no atom over 0.2 Å. They end once the next is predicted to change the energy by under 0.02 eV, or 0.06 after the last that is allowed, and that change is added. A saddle whose first forces reach 0.15 eV/Å (rms) is also tested by a step off it, if any step is left. HSE06 takes its own such steps after the semilocal functional's, from that one's geometry and force constants wherever it has settled the cell.", "The remaining notes are on the crystal's structure and ground state.", "A measured crystal that otherwise matches it is reported with a distortion to a lower symmetry, which the calculated one lacks.", "In a wide-gap oxide of Ti, V, Nb, Ta, Mo or W, the gap in r²SCAN is typically 0 to 15% below the measured edge of absorption, by our tests."], "caution": "Some of these results are doubtful; see the notes after them.", "structure": {"cell": {"a": 6.13, "b": 10.47, "c": 3.897}, "sites": [["Ba", "2a", 0, 0, 0], ["Nb", "4h", 0.0447, 0.3483, 0.5], ["O", "4g", 0.0925, 0.3483, 0], ["O", "4h", 0.1136, 0.8048, 0.5], ["O", "4h", 0.1955, 0.5397, 0.5]], "relaxed_in": "r²SCAN", "starting_structure": "a measured one from the Crystallography Open Database"}, "values": {"barrier_eV": 2.96, "path_crosses_the_crystal": "along c", "hops_calculated_in_DFT": [{"between": "two Ba sites", "length_Å": 3.9, "direction": "along c", "saddle_above_the_lowest_form_eV": 2.96}], "neighbours_of_the_moving_ion": {"at_the_limiting_saddle": "4 O at 2.30 to 2.51 Å and 6 Nb at 3.45 to 3.91 Å", "nearest_other_atom_there": "O at 3.56 Å", "nearest_O_there_had_they_not_moved": "1.85 to 2.23 Å", "nearest_O_when_it_is_on_its_lattice_site": "10 at 2.73 to 2.96 Å"}, "size_correction_in_the_barrier_eV": -0.18, "by_the_learned_potential_alone": {"barrier_eV": 3.3, "energies_along_the_limiting_hop_without_size_correction_eV": [0.0, 0.17, 0.94, 2.5, 3.48, 2.49, 0.83, 0.16, 0.0], "limiting_hop_bows_by_Å": 0.2}}, "ground_state": {"method": "r²SCAN", "program": "dft", "energy_above_hull_meV_per_atom": 0, "magnetic_order": "none"}, "notes_on_the_results": {"notes": ["For comparison, r²SCAN by the DFT code puts the limiting saddle 3.26 eV above the same form of the vacancy, with the same correction for the cell's size, where HSE06 has 2.96.", "On the vacancy as r²SCAN had relaxed it, HSE06 found forces of 0.26 eV/Å (rms), and took 1 step, which moved atoms by up to 0.06 Å. On the saddle as r²SCAN had relaxed it, HSE06 found forces of 0.27 eV/Å (rms), and took 1 step, which moved atoms by up to 0.09 Å.", "The potential's own barrier is rough, as any over 3 eV is, since a potential learns few cells that are so squeezed.", "In the supercell the potential has 3.48 eV for the saddle that limits its own easiest path, and on the same structures, with no atom moved, a second potential, PET-OMat, has 3.69 eV.", "The search follows a limited number of forms and hops, and can miss a lower path. Of 3 candidate hops, 1 was followed to a saddle.", "The remaining notes are on the crystal's structure and ground state.", "The crystal's relaxation began in space group P2_1/c with 18 atoms in the primitive cell, and ended within 0.03 Å of the higher symmetry of space group Pbam."]}, "run_times": {"this_property": ["HSE06 single point, 6 runs: from 13 s (18 atoms, 18 k-points) to 51 s (71 atoms, 1 k-point, charged cell) on 16 vCPUs (AMD EPYC), summing to 3.7 min.", "r²SCAN single point, 6 runs: from 7 s (18 atoms, 18 k-points) to 22 s (71 atoms, 1 k-point, charged cell) on 4 vCPUs (AMD EPYC), summing to 1.8 min.", "The learned potential PET-MAD, relaxations and nudged elastic bands for a vacancy's hops (71 atoms, at least 1 path, minima and saddles relaxed again with 287 atoms): 5.7 min on 16 vCPUs (AMD EPYC).", "The learned potential PET-MAD, finite-difference Hessian to precondition DFT's steps, 2 runs (71 atoms): 69 to 71 s each on 4 vCPUs (AMD EPYC).", "Together these used 2.8 vCPU-hours."]}}